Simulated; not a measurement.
{"film": "amorphous InGaZnO₄ of low density (4.75 g/cm³)", "defect": "one added H", "method": "Plane-wave PAW DFT in VASP 6.6.1, with the potentials In_d, Ga_d_GW, Zn, O and H, at 450 eV, in a periodic amorphous cell of about 72 metal atoms, made self-consistent at the one k-point (¼, ¼, ¼). Each run begins with a rough one in PBEsol, which in a charged cell gives a BRMIX warning, as it starts from neutral atoms. Every run is a single point at a structure that r²SCAN relaxed in our DFT code, in a cell that a learned potential had quenched. A defect's structure is a minimum from a search about one site. It needn't be the lowest there, nor its charge the stable one. The cell has one defect for about 100 O, and a uniform background cancels any charge. Its O are matched to the perfect film's by the least movement, which also names any vacant site, and a distance from the defect is from the nearest of that site and its H. r²SCAN and LAK are meta-GGAs, and HSE06 is a screened hybrid. A shift is a core electron's binding energy, as XPS sees it, less its element's mean in the perfect cell. An initial-state shift has no hole, and is that of the depth of r²SCAN's 1s level, for the metals too. A shift with the hole comes from the cost in total energy of taking an electron from one atom's O 1s, In 3d, Ga 2p or Zn 2p shell and out of the cell, while the valence electrons relax, without spin, and the atoms and the other core electrons are held. That cost less the 1s level's depth is set against its mean over eight O, or two atoms of that metal, drawn at random from the perfect cell, and the difference is added to the initial-state shift. A defect's cell is aligned with the perfect one on the levels of the half of the atoms that lie furthest from the defect. The atoms described are any hydroxyl's O, the nearest metal to any H on metal and, where electrons are trapped, the nearby metal or pair of metals whose spheres gain most s electrons in r²SCAN. Beside an H, those must also match the metals that hold the electrons in our DFT code. If that leaves no O or no metal, the most changed one is added, which is that within 4 Å whose 1s level the defect moves most, up or down. In, Ga and Zn count as bonded to O within 2.65, 2.35 and 2.5 Å, and to H within 2.45, 2.2 and 2.25, and H to O within 1.3.", "film's_making": "The film is modelled by 8 cubic, periodic and stoichiometric cells of 168 atoms, with no surface and no hydrogen of their own. A learned potential cooled each from a melt, at 10 K/ps from 1,900 to 700 K, in a swollen box that it then released, which left it less dense, with wider voids. r²SCAN relaxed the cells to zero pressure, though a cube keeps a shear stress of about 1 GPa, and aged them: it put a vacancy (neutral, and +2) or a proton at each O, or a hydride beside each metal atom, relaxed, undid that and relaxed again, and kept any form that was over 0.04 eV lower with no O–O or metal–metal bond. A wider search can still find lower ones. A sputtered or ALD film isn't made so, and its structure may differ.", "known_errors": "An initial-state shift can have the wrong sign beside a defect: in our first 450 or so defects, r²SCAN's hole added 0.4 to 1.0 eV at a hydroxyl, and took 0.3 to 1.0 eV from a metal with trapped electrons, 0.2 ± 0.1 from a hydride's metal and 0.1 ± 0.2 from an O beside a vacancy. Beside a charged defect that was alone, with no free carriers, the shifts would be roughly 0.2 eV higher for each positive charge and lower for each negative one, which can be 100% of them, and that isn't added. The few drawn atoms leave the zero of the shifts with a hole unsure by about 0.04 eV, or 8% of a shift of 0.5 eV. In five defects' cells, a cutoff of 600 eV or four k-points moved r²SCAN's shifts by at most 0.01 eV, or 2% of their mean size. Between gases, such shifts were within about 5% of those of PySCF with all electrons, though each metal had only two or three gases. No larger cell was tried, and no second code has repeated a film.", "lab_check": "Against hydroxyls' measured O 1s shifts in eight crystalline hydroxides and oxyhydroxides, r²SCAN's were 14% (0.16 eV) off on average, mostly too small, which passes our bar of 25%. LAK's and HSE06's were 12% off. In amorphous InGaZnO₄, ZnGa₂O₄ and ZnAl₂O₄, seven separations of O 1s from a metal's line, less the same in that metal's own oxide, were 92% (0.23 eV) off in r²SCAN, which misses that bar, though the sources themselves scatter by 0.1 to 0.3 eV. The shifts of metal–metal bonds in GaSe and InSe had the right sign and were 33% too small, but are too few for a test. No shift at a vacancy or a hydride was checked.", "series": "XPS shifts: added H atoms in amorphous InGaZnO₄ of low density (4.75 g/cm³)", "cell": {"name": "cell 6, site 84", "atoms_with_no_defect": "In24 Ga24 Zn24 O96", "side_Å": 13.84, "film's_density_g/cm³": 4.75}, "charge": "+1", "hydrogen_is": "a hydroxyl", "atoms_within_4_Å_of_the_defect_or_described_below,_by_their_numbers_in_this_cell,_xyz_in_Å": "H 168: 0.00 0.00 0.00; O 116: 0.21 0.67 0.70; O 98: -0.09 -0.66 -1.57; Ga 46: 1.89 1.37 0.26; Ga 28: -2.05 -0.20 -1.55; O 84: -2.67 0.40 0.13; In 14: -1.50 1.96 1.15; O 148: 2.71 0.08 -0.77; Ga 47: 1.72 -0.65 -2.20; Ga 32: -0.56 -2.50 -1.75; O 99: 0.28 -3.27 -0.26; O 143: -1.39 2.91 -0.83; O 101: -1.18 0.85 3.02; In 13: 0.87 0.58 3.21; O 112: 2.39 1.34 2.02; O 167: -2.32 -2.03 -1.53; O 161: 1.65 3.04 -0.42; O 159: -2.54 0.98 -2.76; O 133: 2.09 -2.49 -2.22", "about_this_form": ["The film doesn't go back once this defect is undone, so its changes include a lasting rearrangement."], "atoms": [{"line": "O 1s of atom 116", "is": "a hydroxyl's O", "neighbours_(and_how_many_O_each_metal_has)": "Ga at 1.87 Å (4 O), In at 2.19 Å (6 O), In at 2.60 Å (5 O); H at 0.993 Å", "from_the_defect_Å": 0.99, "in_the_perfect_film": "Ga at 1.83 Å (4 O), Ga at 1.96 Å (5 O), In at 2.10 Å (6 O)", "moved_from_there_Å": 0.66, "initial-state_shift_in_r²SCAN_eV": 1.01, "of_which_the_change_from_the_perfect_film_eV": 1.12, "shift_with_the_hole_eV": {"r²SCAN": 1.76, "LAK": 1.87, "HSE06": 1.81}}, {"line": "Ga 2p of atom 47", "is": "the most changed metal within 4 Å", "neighbours": "O at 1.78, 1.88, 1.89 and 1.92 Å; nearest metal Ga at 2.97 Å", "from_the_defect_Å": 2.87, "in_the_perfect_film": "O at 1.78, 1.84, 1.89 and 1.89 Å; nearest metal Ga at 3.05 Å", "moved_from_there_Å": 0.32, "initial-state_shift_in_r²SCAN_eV": 0.2, "of_which_the_change_from_the_perfect_film_eV": 0.52, "shift_with_the_hole_eV": {"r²SCAN": 0.26, "LAK": 0.24, "HSE06": 0.3}}], "other_atoms_within_4_Å": {"columns": "the atom (and its neighbours), its distance from the defect in Å, its initial-state shift in r²SCAN, and the change in that from the perfect film, in eV", "rows": ["O 98 (Ga3) 1.71 0.37 0.94", "Ga 46 (4 O) 2.35 0.42 0.30", "Ga 28 (4 O, was 5 O) 2.58 0.04 0.37", "O 84 (InGa2, was InGa2Zn) 2.70 0.30 0.36", "In 14 (6 O) 2.72 0.07 0.34", "O 148 (Ga2Zn) 2.82 0.80 0.25", "Ga 32 (4 O) 3.10 0.12 0.43", "O 99 (Ga3) 3.30 0.65 0.17", "O 143 (InGa2) 3.33 0.12 0.37", "O 101 (In2Ga) 3.35 0.06 -0.09", "In 13 (5 O, was 4 O) 3.38 0.40 0.04", "O 112 (InGa2) 3.40 0.37 -0.09", "O 167 (Ga2Zn) 3.44 0.01 0.34", "O 161 (Ga2Zn) 3.48 0.54 0.31", "O 159 (Ga2, was Ga2Zn) 3.88 -0.88 -0.20", "O 133 (Ga2Zn) 3.94 0.34 0.21"]}, "initial-state_shifts_in_r²SCAN_of_the_cell's_95_O_other_than_a_hydroxyl's": {"mean_change_from_the_perfect_film_of_the_11_within_4_Å_eV": 0.23, "greatest_eV": {"here": 1.16, "at_the_same_sites_in_the_perfect_film": 1.05}, "number_over_+0.8_eV": {"here": 4, "at_the_same_sites_in_the_perfect_film": 2}}, "rough_addition_to_the_shifts_beside_the_defect_if_it_were_alone,_with_no_background_or_free_carriers,_as_a_point_charge_in_the_film's_calculated_static_permittivity_eV": 0.3, "mean_seconds_for_one_hole_on_16_vCPUs,_with_the_last_two_starting_from_r²SCAN's_orbitals": {"the start in PBEsol": 242, "r²SCAN": 404, "LAK": 517, "HSE06": 2645}, "run_times": ["r²SCAN ground state, with core levels and field gradients, in VASP, 2 runs (168 to 169 atoms): 1,309 to 1,453 s each on 16 vCPUs (AMD EPYC, Intel Xeon).", "single points with a core hole in r²SCAN, then LAK, then HSE06, in VASP, 2 runs (169 atoms): 3,392 to 4,228 s each on 16 vCPUs (AMD EPYC).", "LAK ground state, with core levels and field gradients, in VASP (169 atoms): 975 s on 16 vCPUs (AMD EPYC).", "HSE06 ground state, with core levels and field gradients, in VASP (169 atoms): 2,941 s on 16 vCPUs (AMD EPYC)."]}